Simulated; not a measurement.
{"series": "Loss of Et from MEt(NMe2)3 as a radical, in the gas", "what_changes": "the central atom, M", "about": "These values are gathered from the members' own records, and the series may have further members that aren't given here. A pair of members is compared in the methods that have both. The methods disagree on it if two put it in opposite orders, each by more than any stated margin, and it's otherwise too close to tell if one is within that margin. Signs are counted likewise. A percentage is null where the mean size is within the margin. Agreement between methods doesn't show that they're right.", "quantities": [{"quantity": "the reaction's enthalpy at 298 K, in kJ/mol", "methods_and_checks": [{"for": ["TiEt(NMe2)3", "ZrEt(NMe2)3", "HfEt(NMe2)3"], "about": "Single points, in Gaussian bases, on PBE0-D3(BJ) structures, with shared vibrational and spin–orbit terms. CCSD(T) is in a triple-zeta basis, with MP2's correction to quadruple zeta. A member may never have been made. The check that follows covers only the members that are marked as within it. On 30 measured transition metals' bond enthalpies (nearly all to F, Cl or methyl, and none of them to Zr or Hf), ωB97M-V is off by a mean of 18 kJ/mol (4.8%), and passes the marks that were set beforehand."}, {"for": ["SiEt(NMe2)3"], "about": "Single points, in Gaussian bases, on PBE0-D3(BJ) structures, with shared vibrational and spin–orbit terms. CCSD(T) is in a triple-zeta basis, with MP2's correction to quadruple zeta. A member may never have been made. The check that follows covers only the members that are marked as within it. On 36 measured main-group bond enthalpies (nearly all to H, halogens or alkyls, and none of them to Ga or In), ωB97M-V is off by a mean of 10 kJ/mol (3.1%), and passes the marks that were set beforehand."}], "members": [{"member": "TiEt(NMe2)3", "note": "It's within the check.", "ωB97M-V": 241.9, "PBE0-D3(BJ)": 238.8, "r²SCAN-D4": 241.6, "ωB97M(2)": 259.8, "CCSD(T)": 265.2}, {"member": "ZrEt(NMe2)3", "ωB97M-V": 288.3, "PBE0-D3(BJ)": 271.4, "r²SCAN-D4": 257.2, "ωB97M(2)": 286.6, "CCSD(T)": 284.7}, {"member": "HfEt(NMe2)3", "ωB97M-V": 315.4, "PBE0-D3(BJ)": 295.8, "r²SCAN-D4": 281.0, "ωB97M(2)": 314.8, "CCSD(T)": 308.7}, {"member": "SiEt(NMe2)3", "note": "It's within the check.", "ωB97M-V": 378.3, "PBE0-D3(BJ)": 349.8, "r²SCAN-D4": 329.5, "ωB97M(2)": 375.3, "CCSD(T)": 369.4}], "agreement": {"margin": 4.0, "all methods": {"on_each_member's_sign": {"agree": 4, "disagree": 0}, "on_each_pair's_order": {"agree": 6, "disagree": 0}}, "PBE0-D3(BJ) against ωB97M-V": {"on_each_member's_sign": {"agree": 4, "disagree": 0}, "on_each_pair's_order": {"agree": 6, "disagree": 0}, "mean_difference": -17.0, "mean_absolute_difference_as_percent_of_the_mean_size": 5.6, "mean_absolute_difference_in_changes_between_members_as_percent_of_their_mean_size": 18.1}, "r²SCAN-D4 against ωB97M-V": {"on_each_member's_sign": {"agree": 4, "disagree": 0}, "on_each_pair's_order": {"agree": 6, "disagree": 0}, "mean_difference": -28.7, "mean_absolute_difference_as_percent_of_the_mean_size": 9.4, "mean_absolute_difference_in_changes_between_members_as_percent_of_their_mean_size": 34.1}, "ωB97M(2) against ωB97M-V": {"on_each_member's_sign": {"agree": 4, "disagree": 0}, "on_each_pair's_order": {"agree": 6, "disagree": 0}, "mean_difference": 3.15, "mean_absolute_difference_as_percent_of_the_mean_size": 1.9, "mean_absolute_difference_in_changes_between_members_as_percent_of_their_mean_size": 14.6}, "CCSD(T) against ωB97M-V": {"on_each_member's_sign": {"agree": 4, "disagree": 0}, "on_each_pair's_order": {"agree": 6, "disagree": 0}, "mean_difference": 1.02, "mean_absolute_difference_as_percent_of_the_mean_size": 3.5, "mean_absolute_difference_in_changes_between_members_as_percent_of_their_mean_size": 22.9}}}, {"quantity": "the length of the bond that breaks, in Å", "methods_and_checks": ["Relaxed in PBE0-D3(BJ), in the DFT code. On 33 measured gas-phase bond lengths, PBE0-D3(BJ) is off by a mean of 0.009 Å (0.5%), and passes the marks that were set beforehand."], "members": [{"member": "TiEt(NMe2)3", "PBE0-D3(BJ)": 2.112}, {"member": "ZrEt(NMe2)3", "PBE0-D3(BJ)": 2.265}, {"member": "HfEt(NMe2)3", "PBE0-D3(BJ)": 2.243}, {"member": "SiEt(NMe2)3", "PBE0-D3(BJ)": 1.876}]}]}